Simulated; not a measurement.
{"formula": "Sn6SiO8", "space_group": "F-43m", "property": "infrared spectrum", "method": {"name": "r²SCAN, from the harmonic vibrations at Γ and the Born charges", "program": "dft", "known_error": "In our tests of r²SCAN on 200 measured infrared and Raman lines of 41 crystals, half of the frequencies were within 1.6% and nine in ten within 7%, soft ones worst, but no intensity was compared with a measurement."}, "notes": ["By symmetry, the optical modes are 3A1 + 3E, seen in Raman spectra alone; 7T2, seen in both Raman and infrared spectra; and 4T1, seen in neither.", "The values leave out spin–orbit coupling.", "The remaining notes are on the crystal's structure and ground state.", "The gap in r²SCAN is typically 20 to 30% too narrow, by our tests."], "caution": "Some of these results are doubtful; see the notes after them.", "values": {"infrared_active_lines": 7, "strongest_line_cm-1": null, "as_calculated_for_the_unstable_structure": {"strongest_line_cm-1": 540, "its_intensity_km_per_mol": 7908, "total_intensity_km_per_mol": 13894, "highest_polar_longitudinal_frequency_cm-1": 860, "lines": [{"frequency_cm-1": -89, "symmetry": "T1", "relative_intensity": null, "raman_active": false, "kinetic_energy": "Sn 57%, O 43%", "motion": "stretches Sn–O"}, {"frequency_cm-1": -15, "symmetry": "T1", "relative_intensity": null, "raman_active": false, "kinetic_energy": "Sn 84%, O 16%"}, {"frequency_cm-1": 113, "symmetry": "T2", "relative_intensity": 10, "raman_active": true, "kinetic_energy": "Sn 88%"}, {"frequency_cm-1": 168, "symmetry": "T2", "relative_intensity": 9, "raman_active": true, "kinetic_energy": "O 57%, Sn 31%"}, {"frequency_cm-1": 194, "symmetry": "T2", "relative_intensity": 16, "raman_active": true, "kinetic_energy": "Sn 62%, O 28%"}, {"frequency_cm-1": 260, "symmetry": "T2", "relative_intensity": 2, "raman_active": true, "kinetic_energy": "O 69%, Sn 31%"}, {"frequency_cm-1": 471, "symmetry": "T2", "relative_intensity": 2, "raman_active": true, "kinetic_energy": "O 74%, Si 26%", "motion": "bends SiO₄ groups"}, {"frequency_cm-1": 540, "symmetry": "T2", "relative_intensity": 100, "raman_active": true, "kinetic_energy": "O 89%", "motion": "stretches Sn–O"}, {"frequency_cm-1": 832, "symmetry": "T2", "relative_intensity": 37, "raman_active": true, "kinetic_energy": "O 57%, Si 43%", "motion": "stretches Si–O antisymmetrically"}], "all_absorbing_lines_cm-1": [113, 168, 194, 260, 471, 540, 832], "their_relative_intensities": [10, 9, 16, 2, 2, 100, 37]}}, "structure": {"cell": {"a": 10.359}, "sites": [["Sn", "24f", 0.241, 0, 0], ["Si", "4c", 0.25, 0.25, 0.25], ["O", "16e", 0.158, 0.158, 0.158], ["O", "16e", 0.8965, 0.8965, 0.8965]], "relaxed_in": "r²SCAN", "starting_structure": "a calculated one from the Open Quantum Materials Database"}, "ground_state": {"method": "r²SCAN", "program": "dft", "energy_above_hull_meV_per_atom": 54, "magnetic_order": "none"}, "notes_on_the_results": {"notes": ["No line or strength counts as a value, since the structure is unstable.", "The Born charges, as means over directions and each element's atoms, are 2.76 for Sn, 4.01 for Si and −2.57 for O. A flat surface's strongest phonon polariton, at which the permittivity is −1, lies at 609 cm⁻¹.", "An imaginary frequency means that in r²SCAN the crystal would distort along that vibration. Moving the atoms along the vibration at 89i cm⁻¹ would lower the space group to I-4, R3 or Cm, or further, depending on how its components are combined.", "The lines are at their harmonic, transverse frequencies, and a negative one is imaginary. Stability away from Γ wasn't calculated. Only some are described one by one, mostly the strongest. Intensities are areas, averaged over directions and for a mole of the formula as it's written. A relative one has the largest as 100, and is null where symmetry forbids the line. Only the main shares of the kinetic energy are given. A line with no motion named may still stretch bonds.", "The remaining notes are on the crystal's structure and ground state.", "Another structure of this formula, a measured one (COD 9010609) in space group P6_3mc, lies 9 meV per atom below the crystal."]}, "run_times": {"this_property": ["r²SCAN DFPT Γ-point phonons, permittivity and Born charges with their ground state (15 atoms, 4×4×4 k-mesh, 6×6×6 k-mesh for the field's response in a reduced basis): 5.6 min on 16 vCPUs (Intel Xeon)."]}}